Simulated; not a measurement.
{"formula": "Er4Rh7Ge6", "space_group": "Im-3m", "property": "electric field gradients and quadrupole couplings", "method": {"name": "r²SCAN", "program": "our DFT code", "known_error": "In our tests on 74 crystals, 83 quadrupole couplings of various elements lay typically 10% from the measured ones, and within 25% four times in five, though small ones can be far off."}, "notes": ["The gradients are for atoms at rest. Vzz is the tensor's principal value of largest size. A coupling is the size of eQVzz/h, for the isotope's tabulated quadrupole moment Q (Stone, IAEA, INDC(NDS)-0833, 2021). A site's number counts its element's sites in the structure's order.", "In our tests on five metals of lanthanides with 4f in the core, each relaxed in both codes, our DFT code's and VASP's gradients at atoms other than the lanthanide and Pt differed by up to a quarter, and small ones and their asymmetries by more.", "Any hyperfine field from the 4f moments of Er is left out.", "The remaining notes are on the crystal's structure and ground state.", "Er is calculated as trivalent, with its 4f electrons held in the core, so their moment and levels are left out. Its PAW file is pslibrary's, regenerated with an added f projector that was set by agreement with VASP."], "caution": "Some of these results are doubtful; see the notes after them.", "values": {"sites": {"Er": {"Vzz_1e21_V_per_m2": null}, "Rh1": {"Vzz_1e21_V_per_m2": 0.0}, "Rh2": {"Vzz_1e21_V_per_m2": 0.82, "asymmetry": 0.0}, "Ge": {"Vzz_1e21_V_per_m2": 3.11, "asymmetry": 0.0, "Vzz_axis": "along ⟨100⟩ (towards a neighbouring Rh)", "isotope": "73Ge", "quadrupole_coupling_size_MHz": 14.7, "highest_NQR_line_MHz": 2.46}}}, "structure": {"cell": {"a": 8.298}, "sites": [["Er", "8c", 0.25, 0.25, 0.25], ["Rh", "2a", 0, 0, 0], ["Rh", "12d", 0.25, 0, 0.5], ["Ge", "12e", 0.3209, 0, 0]], "relaxed_in": "r²SCAN", "starting_structure": "a calculated one from the Materials Project"}, "ground_state": {"method": "r²SCAN", "program": "our DFT code", "energy_above_hull_meV_per_atom": 0, "magnetic_order_without_4f_moments": "none"}, "notes_on_the_results": {"notes": ["In 10²¹ V/m², Vzz comes out as +26.3 (asymmetry 0.00) at Er. That isn't given as a value, since the 4f electrons are frozen as a round shell, which leaves out their own gradient.", "Among the atoms of Ge, Vzz lies along 3 different directions.", "By Löwdin's projections, Ge's p orbital along the axis of Vzz holds 0.94 electrons, and the two across it 1.01 each on average. These counts move charge from anions to cations, so they compare only between sites with like neighbours, and to about 0.03 electron. In our tests an imbalance of under 0.2 electron followed the gradient poorly.", "At Rh2, a coarser mesh of k-points may change the gradient by up to a quarter, or by 0.04 × 10²¹ V/m² where it is small."]}, "run_times": {"this_property": ["Our DFT code, r²SCAN single point with electric field gradients (17 atoms, 9×9×9 k-mesh): 12 s on 16 vCPUs (AMD EPYC).", "Our DFT code, r²SCAN single point with electric field gradients (17 atoms, 7×7×7 k-mesh): 23 s on 4 vCPUs (AMD EPYC).", "Our DFT code, r²SCAN single point (17 atoms, 7×7×7 k-mesh): 36 s on 4 vCPUs (AMD EPYC).", "Together these used 7.1 vCPU-minutes."]}}